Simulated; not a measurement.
{"formula": "Y6Bi5Se", "space_group": "C2/m", "property": "plasma frequency and Fermi velocity", "method": {"name": "r²SCAN+rVV10", "program": "The DFT code and BoltzTraP2 26.3.1", "known_error": "In our tests on 28 metals, its plasma frequencies missed the measured ones by 13% in the median and were mostly too high, most of all in the magnets Fe and FeSn, at 1.7 and 2.6 times the measured."}, "notes": ["BoltzTraP2 interpolated the bands from 476 irreducible k-points. The sums over the Fermi surface are at 300 K, without spin–orbit coupling. The plasma frequency is Drude's, unscreened. All electrons are taken to have one mean free path λ, which isn't calculated. Correlations that make electrons heavier are left out."], "values": {"plasma_frequency_eV": 2.9, "rms_fermi_velocity_1e5_m_per_s": 6.86, "resistivity_times_mean_free_path_1e-16_ohm_m2": 40.6, "lowest_plasma_frequency_eV": 2.83, "highest_plasma_frequency_eV": 3.0, "resistivity_times_mean_free_path_along_best_axis_1e-16_ohm_m2": 38.0, "resistivity_times_mean_free_path_along_worst_axis_1e-16_ohm_m2": 42.4}, "structure": {"cell": {"a": 7.605, "b": 13.168, "c": 7.603, "beta": 109.45}, "sites": [["Y", "4i", 0.2574, 0, 0.7498], ["Y", "8j", 0.2441, 0.3372, 0.7447], ["Bi", "2a", 0, 0, 0], ["Bi", "4g", 0, 0.3301, 0], ["Bi", "4h", 0, 0.166, 0.5], ["Se", "2d", 0, 0.5, 0.5]], "relaxed_in": "r²SCAN+rVV10", "starting_structure": "a calculated one from the Alexandria database"}, "ground_state": {"method": "r²SCAN+rVV10", "program": "dft", "energy_above_hull_meV_per_atom": 5, "magnetic_order": "none"}, "notes_on_the_results": {"notes": ["The plasma frequency is 3.00 eV at 12° from the normal to the bc plane, 2.87 at 12° from c and 2.83 along b, with a root mean square of 2.90. On their own k-mesh, these sums have 0.20 states per eV and atom at the Fermi level.", "The resistivity times λ is 38.0 × 10⁻¹⁶ Ω m² at 6° from the normal to the bc plane, 41.8 at 6° from c and 42.4 along b, with a harmonic mean of 40.6."]}, "run_times": {"this_property": ["r²SCAN+rVV10 single point with band energies, 5 runs (12 atoms, 5×5×5 k-mesh): from 14 s (bands at 68 k-points) to 33 s (bands at 320 k-points) on 16 vCPUs (AMD EPYC), summing to 2.1 min.", "BoltzTraP2, band interpolation and Boltzmann transport, 3 runs (12 atoms, 6 bands): from 4 s (68 irreducible k-points) to 4 s (476 irreducible k-points) on 4 vCPUs (AMD EPYC), summing to 12 s.", "Together these used 35 vCPU-minutes."]}}